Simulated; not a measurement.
{"series": "The residual resistivity of Mo (bcc) with Ta on sites of Mo", "what_changes": "their number", "about": "These values are gathered from the members' own records, and the series may have further members that aren't given here. A pair of members is compared in the methods that have both. The methods disagree on it if two put it in opposite orders, each by more than any stated margin, and it's otherwise too close to tell if one is within that margin. Signs are counted likewise. A percentage is null where the mean size is within the margin. Agreement between methods doesn't show that they're right.", "quantities": [{"quantity": "the residual resistivity, in µΩ·cm", "methods_and_checks": ["The Kubo–Greenwood formula on plane-wave DFT in VASP, with our own extrapolation from an added scattering rate η to none, in three random supercells of about 200 sites, with their atoms at rest after relaxations by a learned potential and then PBEsol. The cells' scatter leaves a value unsure by several per cent or more, in all the methods alike, so close members' order is unsure. We didn't calculate whether a crystal would hold so much disorder. We compared about 680 of our results with about 3 defects for each 100 sites, in PBEsol, with the dilute limit by another method and program, which they needn't match exactly. In hosts with ample carriers, about 530 defects with no spin gave a median of 0.99 times that limit, with four fifths between 0.78 and 1.22 times, and all between 0.3 and 2.5. Another 70 weak scatterers, whose limit is under 5 µΩ·cm, gave 0.8 to 2.3 times, and 34 that were run with spin 0.2 to 1.9. In semimetals and other hosts with few carriers, 46 gave 0.1 to 3.3 times. That leaves out the cases that we call unresolved and ten whose guests lay in another place, and no larger amount was compared. The functionals share these errors, so their spread is no bound on them. This method narrowly passed its lab check on crystals. r²SCAN (or PBEsol, for three with moments) was off by a factor of 1.32 on average, where our limit for passing is 1.35, against the measured residual resistivities of 21 crystals with 2 to 26% of vacancies or solutes. It gave 0.6 to 1.3 times the measured value, but 3.5 times for one nitride whose perfect crystal is unstable. It put in the right order all ten pairs that differ only in amount, and whose measured values differ by over 20%. None had interstitials or exchanged atoms, and none was of NiAl, TiN, Ru, Mo, Rh or Ir."], "members": [{"member": "6.0 for each 100 of all its sites", "note": "Spin–orbit coupling, which these values lack, raised the resistivity of a lone defect of their sort by 25% in our other runs.", "r²SCAN": 2.6, "PBEsol": 2.5, "LDA": 2.4}, {"member": "12.0 for each 100 of all its sites", "note": "In r²SCAN, PBEsol and LDA a higher range of η moves the value by over 20%. Spin–orbit coupling, which these values lack, raised the resistivity of a lone defect of their sort by 25% in our other runs.", "r²SCAN": 4.4, "PBEsol": 4.2, "LDA": 4.0}, {"member": "25.0 for each 100 of all its sites", "note": "In r²SCAN, PBEsol and LDA a higher range of η moves the value by over 20%. Spin–orbit coupling, which these values lack, raised the resistivity of a lone defect of their sort by 25% in our other runs.", "r²SCAN": 6.6, "PBEsol": 6.4, "LDA": 6.1}], "agreement": {"margin": 2.0, "all methods": {"on_each_member's_sign": {"agree": 3, "disagree": 0}, "on_each_pair's_order": {"agree": 2, "disagree": 0, "too_close_to_tell": 1}}, "PBEsol against r²SCAN": {"on_each_member's_sign": {"agree": 3, "disagree": 0}, "on_each_pair's_order": {"agree": 2, "disagree": 0, "too_close_to_tell": 1}, "mean_difference": -0.167, "mean_absolute_difference_as_percent_of_the_mean_size": 3.7, "mean_absolute_difference_in_changes_between_members_as_percent_of_their_mean_size": 2.5}, "LDA against r²SCAN": {"on_each_member's_sign": {"agree": 3, "disagree": 0}, "on_each_pair's_order": {"agree": 2, "disagree": 0, "too_close_to_tell": 1}, "mean_difference": -0.367, "mean_absolute_difference_as_percent_of_the_mean_size": 8.1, "mean_absolute_difference_in_changes_between_members_as_percent_of_their_mean_size": 7.5}}}]}